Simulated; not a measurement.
{"formula": "NbW2Se2S4", "space_group": "R3m", "property": "Bader charges", "method": {"name": "r²SCAN+rVV10, with Bader's analysis of the density", "program": "our DFT code", "known_error": "In our tests on over 100 crystals, our DFT code's and VASP's mean charges of an element differed by 0.01 e in the median, and by about 0.3 e at most, in perchlorates, where our DFT code's match a calculation with all the electrons."}, "notes": ["A Bader charge is not an oxidation state: in a salt it's usually smaller, and in an alloy it also counts how the atoms share the space.", "Our own script averages the atoms' charges, and gives any maximum of the density on a bond between two like atoms of a non-metal or metalloid to those atoms.", "Electrons between the atoms, as in an electride, count as an atom's unless the density has a maximum there.", "The values leave out spin–orbit coupling."], "caution": "The crystal's structure or ground state is in some doubt; see the notes after the results.", "values": {"mean_charges_e": {"Nb": 1.43, "W": 1.49, "Se": -0.72, "S": -0.74}, "mean_basin_volumes_Å3": {"Nb": 13.1, "W": 13.2, "Se": 24.3, "S": 21.6}}, "structure": {"cell": {"a": 3.26, "c": 56.889}, "sites": [["Nb", "3a", 0, 0, 0], ["W", "3a", 0, 0, 0.2205], ["W", "3a", 0, 0, 0.7787], ["Se", "3a", 0, 0, 0.3027], ["Se", "3a", 0, 0, 0.3639], ["S", "3a", 0, 0, 0.0851], ["S", "3a", 0, 0, 0.139], ["S", "3a", 0, 0, 0.8602], ["S", "3a", 0, 0, 0.9141]], "relaxed_in": "r²SCAN+rVV10", "starting_structure": "a calculated one from the Alexandria database"}, "ground_state": {"method": "r²SCAN+rVV10", "program": "our DFT code", "energy_above_hull_meV_per_atom": 56, "magnetic_order": "antiferromagnetic"}, "notes_on_the_results": {"notes": ["The remaining notes are on the crystal's structure and ground state.", "The crystal's relaxation began in space group P3m1 with 9 atoms in the primitive cell, and didn't keep that symmetry.", "DFT often gives a metal weak moments that the real one lacks, so this one's may not be real.", "Against the structure on which the magnetic orders were first compared, the lowest one's relaxation strains the crystal by up to 5.2% and shifts atoms by up to 0.80 Å.", "The ground state's bands, in r²SCAN+rVV10, touch or overlap only slightly, and that functional can close a real gap.", "Spin–orbit coupling takes the ground state's density of states at the Fermi level from 0.06 to 0.34 per eV per atom.", "The moments vanish in a run with spin–orbit coupling, so the magnetic order that is given may exist only without it."]}, "run_times": {"this_property": ["Our DFT code, r²SCAN+rVV10 single point with Bader charges (36 atoms, 144 k-points, spin-polarised): 4.8 min on 16 vCPUs (AMD EPYC)."]}}